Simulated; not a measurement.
{"formula": "CaLaTiO4", "space_group": "Aem2", "property": "refractive index and optical absorption", "method": {"name": "r²SCAN+U by independent particles, moved to HSE06's gap, without excitons, local fields, phonons or spin–orbit coupling", "program": "dft", "known_error": "We have no test on magnets, and in our tests on 54 other crystals with direct gaps over 1.2 eV, it missed the refractive index measured below the gap by 3% on average."}, "notes": ["In a magnet one shift for all transitions is crude, and those within an ion's own shell, which colour many such crystals, are missing. r²SCAN+U misplaces the f levels of La, so the transitions from or to them are unreliable.", "HSE06 can hold up moments and open a false gap in a compound that is really a metal, as many with one d electron or a mixed valence are.", "The onsets share the error of HSE06's gap. In our tests on seven magnetic oxides of Ti or V, HSE06's gap was 0.9 to 2.2 eV wider than the measured one.", "The remaining notes are on the crystal's structure and ground state.", "r²SCAN+U can choose the wrong magnetic order, or give one to a crystal that really has none.", "A U can give moments to a compound with one d electron that really has none, as it does the metal SrVO₃, and VO₂, whose ions really pair.", "With a U, an order of the d orbitals can distort a crystal far more than it really does."], "caution": "The crystal's structure or ground state is in some doubt; see the notes after the results.", "values": {"refractive_index_at_long_wavelengths": 2.22, "electronic_permittivity": 4.92, "refractive_index_at_589_nm": 2.92, "refractive_index_at_589_nm_by_polarisation": {"along a": 3.34, "along b": 3.13, "along c": 2.24}, "birefringence_at_long_wavelengths": 0.189, "birefringence_at_589_nm": 1.097, "abbe_number": null, "onset_of_direct_absorption_at_1_per_μm_eV": 2.0, "onset_above_band_gap_eV": 0.28, "onset_of_direct_absorption_at_10_per_μm_eV": 2.15, "direct_absorption_at_589_nm_per_μm": 7.6, "efficiency_of_an_ideal_solar_cell_0.5_μm_thick_by_direct_absorption_percent": 19.5}, "structure": {"cell": {"a": 5.577, "b": 5.606, "c": 12.089}, "sites": [["Ca", "4c", 0.2267, 0.25, 0], ["La", "4c", 0.2657, 0.25, 0.2859], ["Ti", "4c", 0.2523, 0.25, 0.6361], ["O", "4a", 0, 0, 0.1609], ["O", "4b", 0.5, 0, 0.1214], ["O", "4c", 0.1869, 0.25, 0.4692], ["O", "4c", 0.3046, 0.25, 0.8144]], "relaxed_in": "r²SCAN+U (U = 1.4 eV on Ti)", "starting_structure": "a calculated one from the Alexandria database"}, "ground_state": {"method": "r²SCAN+U", "program": "dft", "energy_above_hull_meV_per_atom": 77, "magnetic_order": "antiferromagnetic"}, "notes_on_the_results": {"notes": ["Every transition is moved up by 0.83 eV, which makes the least direct gap 1.93 eV, as in HSE06. The band gap in HSE06 is 1.73 eV, and without phonons nothing is absorbed between the two.", "The transition across r²SCAN+U's least direct gap is forbidden or nearly so: its Kane energy 2|p|²/m is under 0.01 eV. No transition at that point up to 3.0 eV higher has a mean Kane energy of 1 eV.", "Some polarisation reaches 1 per μm at 1.97 eV, and at 2.25 eV all of them do, a spread of 0.29 eV. By axis, it is first reached at 2.10 eV along a, 1.97 eV along b and 2.25 eV along c.", "Up to 9 eV, the mean ε₂, smoothed by 0.1 eV, has peaks of 4.5 at 2.3 eV, 1.3 at 3.2 eV and 5.2 at 7.0 eV.", "Light of 589 nm lies above the direct gap, so the index there is the real part of a complex one, which we haven't tested and which can change fast with the wavelength. The mean index doesn't rise from 656 nm to 486, where it is 2.55 and 1.93, so it has no Abbe number.", "Sunlight (AM1.5G) offers 21.7 mA/cm² above the band gap of 1.73 eV, of which a film 500 nm thick on a mirror, with no reflection at its front, absorbs 14.9 by direct transitions. With only the radiative loss of a perfect absorber with that gap, a film's efficiency would be 19.5%.", "The remaining notes are on the crystal's structure and ground state.", "The crystal's relaxation began in space group I4mm with 7 atoms in the primitive cell, and didn't keep that symmetry.", "The pattern of the opposed spins is in doubt, since the order that was lowest in rougher runs seems to lack a change of structure by which the ground state gained.", "Against the structure on which the magnetic orders were first compared, the lowest one's relaxation strains the crystal by up to 2.9% and shifts atoms by up to 0.34 Å."]}, "run_times": {"this_property": ["HSE06 single point with band energies (28 atoms, 24 k-points, bands at 4 k-points, spin-polarised): 86 s on 16 vCPUs (AMD EPYC).", "r²SCAN+U single point with independent-particle optics (28 atoms, 288 k-points, 144-point k-mesh for the optics, 284 bands, k·p interpolation between the k-points, spin-polarised): 3.9 min on 16 vCPUs (AMD EPYC).", "r²SCAN+U single point with independent-particle optics (28 atoms, 288 k-points, 1 k-point for the optics, 124 empty bands, spin-polarised): 2.4 min on 16 vCPUs (AMD EPYC).", "Together these used 2.1 vCPU-hours."]}}